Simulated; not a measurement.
{"formula": "Mn2(SO4)3", "space_group": "P2_1/c", "property": "band gap and magnetic moments under pressure", "method": {"name": "r²SCAN+U (U = 1.7 eV on Mn), from cells of slightly less and more volume with the shape and atoms relaxed, at 0 K", "program": "dft", "known_error": "In our tests of r²SCAN on nine mostly stiff crystals without moments, the gap's dE/d ln V was on average 1.0 eV from the measured one and its dE/dP 7 meV per GPa, though a soft crystal's error per GPa can be many times that, and those tests say nothing of a magnet's slopes."}, "notes": ["The remaining notes are on the crystal's structure and ground state.", "In our tests on oxides, the gap in r²SCAN with a U missed measured ones by 0.5 eV on average, and was about as often too wide as too narrow.", "r²SCAN+U can choose the wrong magnetic order, or give one to a crystal that really has none."], "caution": "Some of these results are doubtful; see the notes after them.", "structure": {"cell": {"a": 8.485, "b": 8.523, "c": 14.023, "beta": 125.84}, "sites": [["Mn", "4e", 0.1282, 0.0297, 0.3834], ["Mn", "4e", 0.3682, 0.0324, 0.117], ["S", "4e", 0.0608, 0.7439, 0.5084], ["S", "4e", 0.2357, 0.1247, 0.8473], ["S", "4e", 0.4815, 0.6225, 0.8598], ["O", "4e", 0.0281, 0.6412, 0.9179], ["O", "4e", 0.0518, 0.0323, 0.784], ["O", "4e", 0.0731, 0.6798, 0.1054], ["O", "4e", 0.098, 0.1325, 0.0548], ["O", "4e", 0.1921, 0.2042, 0.3252], ["O", "4e", 0.2513, 0.6673, 0.5527], ["O", "4e", 0.3129, 0.0766, 0.5495], ["O", "4e", 0.3408, 0.0946, 0.9742], ["O", "4e", 0.3552, 0.0828, 0.8085], ["O", "4e", 0.3667, 0.6252, 0.906], ["O", "4e", 0.3951, 0.5078, 0.7624], ["O", "4e", 0.4847, 0.723, 0.3112]], "relaxed_in": "r²SCAN+U (U = 1.7 eV on Mn)", "starting_structure": "a calculated one from the Materials Project"}, "values": {"gap_slope_with_pressure_meV_per_GPa": 3.0, "gap_slope_with_log_volume_eV": -0.16, "least_direct_gap_slope_with_log_volume_eV": -1.09, "log_moment_slope_with_log_volume": 0.11, "hydrostatic_bulk_modulus_GPa": 55.0}, "ground_state": {"method": "r²SCAN+U", "program": "dft", "energy_above_hull_meV_per_atom": 0, "band_gap_eV": 1.23, "magnetic_order": "ferromagnetic", "kind_of_order_is_decided_in_this_method": false}, "notes_on_the_results": {"notes": ["With 2% less and more volume (steps of 0.02 in ln V), and the shape and atoms relaxed, in the same magnetic order, the pressure changes by +1.15 and −1.05 GPa, which is a bulk modulus of 55.0 GPa. Each 1% of volume changes a by 0.46%, b by 0.13% and c by 0.57%, and the angles too.", "The r²SCAN+U gap changes by +4 meV when squeezed and by −3 meV when stretched, so dE/d ln V is −0.16 eV and dE/dP is 3.0 meV per GPa.", "The least direct gap changes by +21 meV when squeezed and by −22 meV when stretched, so its dE/d ln V is −1.09 eV and its dE/dP is 19.8 meV per GPa.", "The integral of the spin density's size, which is 0.50 μB per atom, changes by −0.22% when squeezed and by +0.24% when stretched, so d ln m/d ln V is 0.11. The net moment doesn't change.", "A slope of under 1 eV in the volume is within the method's error, so even its sign is unsure.", "The remaining notes are on the crystal's structure and ground state.", "The magnetic order is undecided, since the lowest states are too close to rank with confidence.", "The gap depends on the order: in r²SCAN+U and on the same k-points, another state, with opposed spins and no net moment, has a gap that is 0.20 eV wider."]}, "run_times": {"this_property": ["r²SCAN+U relaxation in a fixed cell, 9 runs (68 atoms, 54 k-points, spin-polarised): from 65 s (3 steps) to 7.8 min (5 steps) on 16 vCPUs, summing to 46 min.", "r²SCAN+U single point with band energies, 3 runs (68 atoms, 54 k-points, spin-polarised): from 89 s (bands at 25 k-points) to 3.0 min (bands at 38 k-points) on 16 vCPUs (Intel Xeon), summing to 7.0 min.", "Together these used 14 vCPU-hours."]}}